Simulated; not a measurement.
{"material": "amorphous Si₉₀B₁₀ oxynitride with 25% N", "nominal_atomic_percent": {"B": 3.66, "N": 15.85, "O": 47.56, "Si": 32.93}, "how_its_cells_were_made": "The learned potential PET-MAD-S 1.6 cooled 6 melts of about 99 atoms (starting temperature 4100 to 4500 K) at 110 to 120 K/ps, with its pressure corrected to DFT's, to 45% of their starting temperature, and then to 300 K in a few ps. VASP, in r²SCAN+rVV10 without spin, then relaxed each glass's atoms and volume at 0 K. Springs kept the hot anions from pairing. So fast a quench leaves more disorder than a real glass has, and the composition may really crystallise or unmix.", "cell": "Number 2 of 6. One cell's values scatter about the glass's.", "atoms_in_the_cell": {"B": 4, "N": 16, "O": 48, "Si": 33}, "structure": {"method": "A learned potential's quench, last relaxed in r²SCAN+rVV10 by our DFT code.", "cubic_cell_side_angstrom": 11.349, "positions_angstrom": {"B": [[8.89, 10.08, 11.07], [8.26, 8.14, 4.51], [6.54, 8.62, 3.23], [7.76, 4.06, 9.13]], "N": [[9.84, 4.37, 0.85], [6.33, 1.38, 9.94], [7.8, 1.99, 5.54], [6.87, 7.01, 0.2], [9.24, 4.09, 9.35], [8.48, 8.73, 11.02], [6.18, 8.9, 6.65], [2.68, 5.14, 1.68], [4.5, 5.93, 10.86], [7.11, 3.28, 8.09], [4.67, 3.51, 9.64], [0.6, 2.97, 2.1], [0.13, 2.61, 10.61], [2.49, 7.36, 0.65], [8.15, 9.57, 4.86], [2.4, 2.33, 8.74]], "O": [[5.1, 6.49, 7.45], [6.0, 0.0, 5.42], [3.08, 4.85, 7.84], [1.36, 9.38, 8.12], [10.41, 10.34, 8.97], [2.6, 2.51, 0.9], [9.03, 7.05, 1.85], [4.76, 6.86, 2.15], [0.68, 9.31, 10.77], [2.9, 3.36, 3.65], [8.28, 10.96, 10.29], [9.78, 11.19, 6.51], [9.44, 3.0, 3.33], [11.22, 6.86, 0.57], [0.03, 1.21, 8.17], [8.86, 2.07, 11.0], [2.5, 9.14, 5.74], [2.91, 11.27, 7.32], [8.75, 1.21, 8.35], [4.39, 4.45, 5.66], [8.36, 7.13, 8.9], [3.83, 8.78, 8.03], [0.63, 7.3, 5.31], [0.34, 3.84, 8.24], [10.93, 7.68, 9.21], [10.78, 5.35, 2.86], [9.9, 10.51, 0.59], [9.66, 0.49, 4.05], [7.07, 8.97, 2.01], [0.89, 0.43, 0.75], [7.19, 7.56, 3.88], [0.65, 9.22, 1.74], [10.04, 8.31, 6.97], [2.54, 7.5, 3.51], [9.37, 7.36, 4.68], [4.81, 1.77, 7.62], [6.04, 8.19, 9.27], [3.0, 6.58, 5.9], [5.09, 2.27, 4.5], [5.66, 9.37, 3.9], [2.87, 2.23, 6.01], [10.81, 9.57, 4.8], [2.22, 4.72, 10.27], [10.14, 5.82, 7.44], [7.24, 1.33, 3.3], [9.57, 3.31, 6.83], [7.0, 4.72, 10.04], [5.88, 4.58, 0.95]], "Si": [[6.38, 1.37, 4.71], [2.19, 7.67, 5.1], [5.72, 2.39, 8.83], [10.17, 5.98, 1.46], [3.22, 1.5, 7.43], [8.22, 2.46, 7.09], [9.77, 7.22, 8.15], [9.54, 10.55, 5.03], [10.6, 8.09, 5.44], [5.51, 4.51, 10.68], [0.72, 2.44, 8.98], [9.85, 3.37, 10.81], [7.91, 1.14, 10.04], [6.42, 9.78, 5.34], [5.34, 8.12, 7.77], [1.01, 2.09, 0.67], [5.54, 6.21, 0.87], [3.11, 6.75, 2.22], [3.8, 3.1, 4.98], [7.94, 7.96, 1.1], [0.98, 8.03, 0.66], [10.49, 3.79, 2.39], [2.74, 9.66, 7.28], [0.13, 10.39, 0.72], [2.28, 3.55, 2.18], [3.1, 3.89, 9.13], [2.89, 5.72, 0.01], [10.1, 0.26, 7.99], [10.18, 4.3, 7.95], [7.36, 7.77, 10.05], [0.17, 9.17, 9.13], [8.66, 1.77, 4.01], [3.97, 5.61, 6.73]]}}, "density": {"method": "The volume that VASP's r²SCAN+rVV10 gave after the learned potential's quench.", "known_error": "It was 4% from the measured density (root mean square) in 45 oxide glasses and dense films.", "g_per_cm3": 2.23}, "thermal_conductivity": {"method": "Calculated by the harmonic theory of Allen and Feldman, in r²SCAN+rVV10 without spin, by our plane-wave PAW DFT code. That relaxed the cell's atoms again at its volume, to 0.003 eV/Å, and found its force constants by perturbation theory, at 500 eV and Γ. They were interpolated to 4×4×4 wavevectors, with the long-ranged forces of the Born charges. A mode's diffusivity sums its couplings to the others by the heat flux, and we gave that sum's delta function a Gaussian's standard deviation of 1.6 meV, which is four spacings of the lower half of the modes. The modes have Bose–Einstein statistics, and the structure is frozen at every temperature. Anharmonicity, the long free paths of sound waves, any electrons' heat and a film's interfaces are left out.", "known_error": "It usually reads low, and it failed its check on films. For about 55 bulk oxide glasses at room temperature, it gave a median 0.8 of the measured value, and 0.65 to 1.1 for eight in ten. About a quarter of those were measured as diffusivities, which we multiplied by our own heat capacities. For 19 oxide and nitride films the median was 0.8 too, but that range was 0.5 to 1.6, and it predicted the changes between one laboratory's films no better than assuming none. In–Zn and In–Ga–Zn oxides read 0.45 to 0.75, and no oxide of Hf or Zr could be checked. Other temperatures are nearly unchecked, and the cold values can be much lower still, as Si₃N₄'s was at 100 K.", "at_300_k_w_per_m_k": 0.926, "along_x_y_and_z_at_300_k_w_per_m_k": [0.934, 1.05, 0.793], "by_temperature_w_per_m_k": {"100 K": 0.431, "150 K": 0.619, "200 K": 0.753, "250 K": 0.852, "300 K": 0.926, "400 K": 1.03, "500 K": 1.1, "600 K": 1.14}}, "dielectric_response": {"method": "Perturbation theory in r²SCAN+rVV10 by our DFT code, on a shifted 2×2×2 mesh, with the ions' part from the harmonic modes at Γ. One soft mode can dominate that part in a cell.", "known_error": "These weren't themselves checked against measurements. In 356 oxide cells both constants were a median 2% above those of a method in VASP, whose static constant erred by about 25% against measured oxides. That one was 1.6 to 1.8 times too high for five of nine films with much La or Zr, and only 0.4 to 0.6 of the four highest measured constants, those of Nb₂O₅, SrTa₂O₆, LaLuO₃ and a bismuth borate.", "electronic_dielectric_constant": 2.41, "static_dielectric_constant": 4.32, "mean_born_charges_e": {"B": 2.07, "N": -1.95, "O": -1.67, "Si": 3.13}}, "run_times": ["r²SCAN+rVV10 relaxation, perturbation theory with a field and Allen–Feldman sums in our DFT code (101 atoms): 405 s on 16 vCPUs (AMD EPYC)."]}